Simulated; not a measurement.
{"material": "amorphous Ge₅₀Te₃₃Se₁₇", "nominal_atomic_percent": {"Ge": 50.0, "Se": 17.0, "Te": 33.0}, "how_its_cells_were_made": "A learned potential (a NEP) cooled 6 melts of about 100 atoms (starting temperature 1200 K) at 0.7 K/ps, under 0.3 GPa, and another, PET-MAD, annealed them. VASP, in r²SCAN+rVV10 without spin, then relaxed each glass's atoms and volume at 0 K. The melts were cooled under a load, which was chosen to bring six trial glasses near their measured densities. So fast a quench leaves more disorder than a real glass has, and the composition may really crystallise or unmix.", "cell": "Number 4 of 6. One cell's values scatter about the glass's.", "atoms_in_the_cell": {"Ge": 50, "Se": 17, "Te": 33}, "structure": {"method": "A learned potential's quench, last relaxed in r²SCAN+rVV10 by our DFT code.", "cubic_cell_side_angstrom": 14.271, "positions_angstrom": {"Ge": [[8.0, 5.8, 2.65], [2.01, 6.23, 9.82], [13.2, 10.33, 3.54], [2.09, 0.62, 7.36], [5.11, 8.83, 6.83], [13.46, 14.14, 13.03], [12.71, 12.7, 5.16], [2.28, 1.78, 11.79], [7.8, 4.18, 6.62], [0.37, 9.38, 10.84], [4.4, 7.31, 1.9], [10.11, 1.33, 10.67], [8.37, 8.7, 14.05], [5.22, 5.04, 8.01], [4.02, 11.17, 7.18], [12.56, 6.23, 4.03], [4.26, 2.34, 10.23], [8.22, 2.74, 11.67], [8.36, 13.81, 2.37], [8.78, 1.36, 4.15], [4.55, 9.63, 10.13], [1.04, 8.5, 5.9], [11.1, 11.98, 0.39], [8.22, 2.48, 14.23], [13.09, 2.37, 3.8], [6.18, 13.85, 1.19], [10.09, 12.5, 8.7], [10.82, 5.64, 0.72], [9.25, 8.76, 7.82], [13.39, 7.98, 7.35], [2.84, 0.86, 1.16], [4.74, 0.45, 4.19], [0.19, 3.07, 0.91], [1.01, 13.98, 2.78], [1.63, 10.89, 6.34], [1.01, 11.0, 0.18], [13.2, 9.85, 8.89], [10.57, 2.88, 3.49], [3.23, 7.4, 6.06], [9.34, 3.94, 1.67], [9.9, 0.46, 6.15], [6.14, 13.74, 8.79], [8.06, 5.52, 11.13], [10.47, 7.85, 11.1], [13.41, 3.3, 11.24], [13.04, 3.89, 7.28], [6.95, 6.11, 4.94], [8.62, 12.59, 12.07], [5.98, 9.68, 0.04], [1.86, 8.65, 13.87]], "Se": [[4.62, 9.65, 2.07], [2.73, 5.49, 7.42], [0.24, 8.18, 3.68], [5.87, 7.45, 8.62], [10.89, 10.13, 9.39], [0.17, 0.95, 10.91], [9.35, 0.38, 0.34], [2.25, 8.77, 9.27], [4.12, 13.16, 2.24], [0.29, 7.56, 12.34], [4.89, 4.63, 10.45], [9.85, 10.53, 12.98], [14.14, 4.59, 5.08], [6.89, 2.66, 4.88], [11.48, 3.02, 9.73], [0.8, 11.38, 12.0], [2.26, 6.75, 1.06]], "Te": [[3.68, 12.29, 9.56], [4.55, 1.81, 7.65], [8.64, 1.12, 8.36], [4.2, 8.44, 12.59], [7.7, 11.51, 9.64], [2.08, 3.87, 13.28], [1.08, 2.92, 8.42], [5.73, 2.14, 0.83], [9.27, 11.38, 2.36], [1.5, 11.51, 3.74], [11.24, 8.31, 5.95], [12.84, 9.87, 0.87], [6.35, 6.16, 0.58], [6.21, 0.89, 11.33], [2.87, 13.92, 13.11], [10.04, 12.12, 5.94], [11.52, 13.38, 11.19], [10.23, 4.63, 5.39], [12.65, 13.92, 2.63], [7.76, 8.28, 11.44], [4.27, 5.86, 4.12], [2.11, 1.39, 4.66], [12.48, 1.09, 6.27], [13.37, 5.61, 1.25], [14.2, 12.09, 8.0], [10.62, 5.38, 12.41], [7.08, 8.8, 5.09], [12.33, 2.29, 13.69], [9.99, 7.57, 2.32], [9.68, 6.21, 8.97], [5.66, 12.63, 5.78], [6.07, 12.19, 13.39], [13.56, 6.11, 9.14]]}}, "density": {"method": "The volume that VASP's r²SCAN+rVV10 gave after the learned potential's quench.", "known_error": "It was about 4% under the measured density in 32 chalcogenide glasses and films.", "g_per_cm3": 5.25}, "thermal_conductivity": {"method": "Calculated by the harmonic theory of Allen and Feldman, in r²SCAN+rVV10 without spin, by our plane-wave PAW DFT code. That relaxed the cell's atoms again at its volume, to 0.003 eV/Å, and found its force constants by perturbation theory, at 300 eV and Γ. They were interpolated to 4×4×4 wavevectors. The long-ranged forces of the Born charges are left out in this cell, where the filled and empty levels at that k-point, which may be a defect's, lie within 0.5 eV, and the levels there are smeared by 0.05 eV. A mode's diffusivity sums its couplings to the others by the heat flux, and we gave that sum's delta function a Gaussian's standard deviation of 0.36 meV, which is four spacings of the lower half of the modes. The modes have Bose–Einstein statistics, and the structure is frozen at every temperature. Anharmonicity, the long free paths of sound waves, any electrons' heat and a film's interfaces are left out.", "known_error": "It usually reads low, and it failed its check on changes. For about 35 chalcogenide glasses and films at room temperature, it gave a median of about 0.75 of the measured value, and 0.6 to 1.15 for eight in ten. Most bulk selenides read about 0.7, as did Ge₂Sb₂Te₅, the best-measured film, while one laboratory's films and two Te-rich glasses mostly read high. It followed the changes among bulk Ge–Ga–Se glasses, but among like tellurides it did worse than assuming none. Other temperatures are unchecked, and many such glasses soften or crystallise below 600 K.", "at_300_k_w_per_m_k": 0.176, "along_x_y_and_z_at_300_k_w_per_m_k": [0.174, 0.169, 0.185], "by_temperature_w_per_m_k": {"100 K": 0.16, "150 K": 0.17, "200 K": 0.173, "250 K": 0.175, "300 K": 0.176, "400 K": 0.177, "500 K": 0.178, "600 K": 0.178}}, "run_times": ["r²SCAN+rVV10 relaxation, perturbation theory and Allen–Feldman sums in our DFT code (100 atoms): 1,009 s on 16 vCPUs (AMD EPYC)."]}